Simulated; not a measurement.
{"material": "amorphous Hf₆₄Al₃₆ oxynitride with 21% N", "nominal_atomic_percent": {"Al": 13.6, "Hf": 24.18, "N": 13.07, "O": 49.16}, "how_its_cells_were_made": "The learned potential PET-MAD-S 1.6 cooled 6 melts of about 99 atoms (starting temperature 4100 to 4400 K) at 89 to 280 K/ps, with its pressure corrected to DFT's, to 45% of their starting temperature, and then to 300 K in a few ps. VASP, in r²SCAN+rVV10 without spin, then relaxed each glass's atoms and volume at 0 K. Springs kept the hot anions from pairing. So fast a quench leaves more disorder than a real glass has, and the composition may really crystallise or unmix.", "cell": "Number 3 of 6. One cell's values scatter about the glass's.", "atoms_in_the_cell": {"Al": 15, "Hf": 24, "N": 13, "O": 51}, "structure": {"method": "A learned potential's quench, last relaxed in r²SCAN+rVV10 by our DFT code.", "cubic_cell_side_angstrom": 10.759, "positions_angstrom": {"Al": [[7.27, 4.85, 7.71], [7.29, 1.04, 9.56], [2.93, 6.25, 0.25], [6.79, 9.75, 7.5], [6.31, 0.17, 0.99], [10.19, 0.66, 8.56], [9.62, 7.98, 8.22], [3.79, 3.25, 0.7], [5.28, 7.12, 8.64], [0.12, 4.49, 0.97], [1.31, 9.34, 8.35], [1.68, 3.07, 2.61], [9.09, 3.12, 10.19], [10.04, 4.8, 6.93], [1.6, 0.2, 3.5]], "Hf": [[9.43, 1.48, 2.48], [1.63, 7.97, 5.31], [2.5, 6.69, 8.02], [3.81, 9.26, 2.43], [4.61, 2.06, 7.89], [1.79, 3.35, 9.2], [9.48, 4.22, 3.98], [1.45, 0.67, 0.33], [7.8, 6.0, 10.6], [10.57, 0.63, 5.67], [4.1, 9.44, 9.7], [8.85, 8.96, 0.21], [5.92, 4.32, 5.11], [10.55, 6.97, 2.28], [1.96, 3.9, 5.8], [8.7, 7.51, 5.48], [6.74, 10.21, 4.2], [4.42, 1.84, 4.09], [5.3, 7.38, 5.34], [3.28, 6.06, 3.12], [7.69, 1.97, 6.26], [7.17, 6.52, 2.85], [3.72, 10.1, 6.12], [6.67, 3.22, 1.91]], "N": [[10.63, 3.37, 2.5], [7.52, 7.61, 1.15], [6.68, 0.87, 7.85], [6.36, 2.3, 4.57], [5.26, 5.92, 3.83], [7.03, 8.16, 4.23], [3.62, 8.07, 4.41], [4.73, 10.58, 3.8], [2.06, 2.63, 0.82], [4.78, 9.98, 0.79], [2.65, 8.69, 7.2], [9.12, 6.39, 3.74], [3.78, 7.36, 9.68]], "O": [[8.12, 0.08, 5.45], [10.29, 8.71, 1.53], [10.41, 8.51, 5.38], [4.51, 6.63, 7.12], [6.57, 6.02, 8.91], [8.48, 2.81, 1.12], [2.21, 4.41, 3.62], [2.43, 1.72, 3.42], [0.65, 7.67, 8.38], [1.03, 2.14, 5.58], [0.92, 1.44, 9.28], [4.75, 2.63, 2.09], [1.33, 7.04, 3.54], [7.42, 10.3, 10.51], [0.7, 4.19, 7.67], [5.69, 9.45, 6.1], [5.82, 8.8, 8.67], [4.01, 1.32, 6.04], [2.11, 10.21, 2.02], [8.18, 4.28, 9.27], [10.69, 3.75, 10.2], [6.89, 5.94, 6.13], [9.51, 1.5, 7.11], [3.96, 2.81, 9.73], [7.44, 4.39, 3.48], [2.3, 5.29, 9.58], [3.35, 7.44, 1.63], [6.35, 1.78, 0.16], [10.39, 0.66, 0.96], [1.22, 5.9, 1.16], [9.43, 5.52, 1.09], [4.01, 0.13, 8.22], [8.23, 8.71, 7.24], [2.08, 6.09, 6.12], [9.1, 2.26, 4.43], [7.47, 0.36, 2.41], [3.72, 4.96, 1.23], [2.07, 9.83, 9.9], [8.5, 3.95, 6.59], [8.98, 7.38, 9.73], [6.55, 4.97, 1.12], [0.02, 4.69, 5.33], [4.04, 3.73, 5.12], [2.96, 3.23, 7.48], [8.95, 1.54, 9.54], [6.09, 3.51, 7.17], [9.41, 6.43, 7.15], [9.92, 9.69, 9.21], [10.63, 0.3, 3.6], [0.53, 10.54, 7.34], [1.9, 10.14, 5.0]]}}, "density": {"method": "The volume that VASP's r²SCAN+rVV10 gave after the learned potential's quench.", "known_error": "It was 4% from the measured density (root mean square) in 45 oxide glasses and dense films.", "g_per_cm3": 7.58}, "thermal_conductivity": {"method": "Calculated by the harmonic theory of Allen and Feldman, in r²SCAN+rVV10 without spin, by our plane-wave PAW DFT code. That relaxed the cell's atoms again at its volume, to 0.003 eV/Å, and found its force constants by perturbation theory, at 500 eV and Γ. They were interpolated to 4×4×4 wavevectors, with the long-ranged forces of the Born charges. A mode's diffusivity sums its couplings to the others by the heat flux, and we gave that sum's delta function a Gaussian's standard deviation of 1.2 meV, which is four spacings of the lower half of the modes. The modes have Bose–Einstein statistics, and the structure is frozen at every temperature. Anharmonicity, the long free paths of sound waves, any electrons' heat and a film's interfaces are left out.", "known_error": "It usually reads low, and it failed its check on films. For about 55 bulk oxide glasses at room temperature, it gave a median 0.8 of the measured value, and 0.65 to 1.1 for eight in ten. About a quarter of those were measured as diffusivities, which we multiplied by our own heat capacities. For 19 oxide and nitride films the median was 0.8 too, but that range was 0.5 to 1.6, and it predicted the changes between one laboratory's films no better than assuming none. In–Zn and In–Ga–Zn oxides read 0.45 to 0.75, and no oxide of Hf or Zr could be checked. Other temperatures are nearly unchecked, and the cold values can be much lower still, as Si₃N₄'s was at 100 K.", "at_300_k_w_per_m_k": 0.786, "along_x_y_and_z_at_300_k_w_per_m_k": [0.785, 0.794, 0.777], "by_temperature_w_per_m_k": {"100 K": 0.364, "150 K": 0.512, "200 K": 0.629, "250 K": 0.719, "300 K": 0.786, "400 K": 0.873, "500 K": 0.924, "600 K": 0.955}}, "dielectric_response": {"method": "Perturbation theory in r²SCAN+rVV10 by our DFT code, on a shifted 2×2×2 mesh, with the ions' part from the harmonic modes at Γ. One soft mode can dominate that part in a cell.", "known_error": "These weren't themselves checked against measurements. In 356 oxide cells both constants were a median 2% above those of a method in VASP, whose static constant erred by about 25% against measured oxides. That one was 1.6 to 1.8 times too high for five of nine films with much La or Zr, and only 0.4 to 0.6 of the four highest measured constants, those of Nb₂O₅, SrTa₂O₆, LaLuO₃ and a bismuth borate.", "electronic_dielectric_constant": 4.36, "static_dielectric_constant": 18.3, "mean_born_charges_e": {"Al": 2.97, "Hf": 4.72, "N": -2.9, "O": -2.35}}, "notes_on_the_results": {"remarks": ["1 of the 6 melts showed Bragg peaks at first, and ended amorphous only when cooled again, faster."]}, "run_times": ["r²SCAN+rVV10 relaxation, perturbation theory with a field and Allen–Feldman sums in our DFT code (103 atoms): 632 s on 16 vCPUs (AMD EPYC)."]}